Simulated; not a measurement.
{"formula": "Bi2OsO6", "space_group": "P-1", "property": "relaxed structure and formation energy", "method": {"name": "r²SCAN", "program": "dft", "known_error": "On oxides and halides in our tests, it missed measured formation enthalpies by 0.07 eV per atom and volumes by 1% on average. Its competing phases and elements may have used any of our builds. Put on one zero, their energies agreed within 0.13 meV per atom in nine of ten, but about one magnetic run in fifty ended in another state."}, "notes": ["A learned potential took the relaxation's first steps, and DFT finished it. No distortion of lower symmetry was looked for, except any that an order of spins or orbitals brings, so the crystal may be unstable against one.", "The values with spin–orbit coupling rest on a further run, with no atom moved and the spins started along c. All the others leave it out. In our tests on four compounds of Pb, formation energies lay 0.12 eV per atom below measured enthalpies on average without the coupling, and 0.03 below with it.", "The hull is built from a list of measured and predicted phases of these elements, in the same method. Most of those were relaxed by a learned potential and then loosely by DFT, which in a few left the potential's cell as it was.", "In our tests the cohesive energies of 22 transition metals missed by 0.4 eV per atom on average, and a compound carries its elements' errors in proportion.", "Without spin–orbit coupling, which lowers free atoms of Tl, Pb, Bi and Po, the cohesive energy is too high.", "The states at the Fermi level are averaged over about 0.1 eV.", "A label such as Bi1 counts that element's sites, in the structure's order.", "The formation energy is relative to rhombohedral Bi, hcp Os and O₂ molecules.", "Without a U, r²SCAN can turn an insulating oxide or halide with moments into a metal.", "The magnetic orders were compared without spin–orbit coupling, which is strong on Os, and can change which is lowest.", "r²SCAN can give a metal moments that are too large, or that the real one lacks, and can choose the wrong order."], "values": {"formation_energy_eV_per_atom": -1.238, "energy_above_hull_meV_per_atom": 0, "cohesive_energy_eV_per_atom": 4.54, "band_gap_eV": 0.0, "states_at_fermi_level_per_eV_per_atom": 0.23, "unenhanced_sommerfeld_coefficient_mJ_per_K2_per_mol_of_atoms": 0.53, "density_g_per_cm3": 9.96, "volume_Å3_per_atom": 13.04, "magnetic_order": "antiferromagnetic", "kind_of_order_is_decided_in_this_method": true, "net_moment_μB_per_formula_unit": 0.0, "formation_energy_with_spin_orbit_eV_per_atom": -1.139, "band_gap_with_spin_orbit_eV": 0.0, "states_at_fermi_level_with_spin_orbit_per_eV_per_atom": 0.25, "dimensions_of_bonding": 3, "is_polar": false, "nearest_neighbours_Å": {"Os–O": 1.88, "Bi–O": 2.22}, "neighbours": {"Bi1 and Bi2": "7 O at 2.22 to 2.98 Å [2 more O at 3.18 to 3.24 Å]", "Os1 and Os2": "6 O at 1.88 to 1.90 Å [OsO₆ octahedron]", "O1 and O6": "4 Bi at 2.22 to 2.37 Å", "O2 and O5": "1 Os at 1.90 Å and 3 Bi at 2.44 to 2.98 Å", "O3 and O4": "2 Os at 1.88 to 1.90 Å (159 to 171° apart)"}, "shortest_distances_of_other_pairs_Å": {"Bi–Bi": 3.59, "Os–Os": 3.74, "Bi–Os": 3.84}, "lowest_mixture_of_other_formulas": [{"formula": "Bi2Os2O9", "space_group": "Pbcn", "share_of_atoms": 0.722, "formation_energy_eV_per_atom": -1.198, "structure_is_by_analogy": true}, {"formula": "Bi2O3", "space_group": "P2_1/c", "share_of_atoms": 0.278, "formation_energy_eV_per_atom": -1.284, "structure_is_from": "the Materials Project"}], "energy_above_that_mixture_meV_per_atom": -17}, "structure": {"cell": {"a": 5.294, "b": 5.311, "c": 8.758, "alpha": 89.93, "beta": 72.42, "gamma": 89.8}, "sites": [["Bi", "2i", 0.1688, 0.4814, 0.6567], ["Bi", "2i", 0.3251, 0.9814, 0.3432], ["Os", "1a", 0, 0, 0], ["Os", "1e", 0.5, 0.5, 0], ["O", "2i", 0.0003, 0.25, 0.4994], ["O", "2i", 0.0859, 0.0616, 0.7761], ["O", "2i", 0.2389, 0.252, 0.0183], ["O", "2i", 0.2731, 0.7521, 0.9578], ["O", "2i", 0.3629, 0.5617, 0.2238], ["O", "2i", 0.4987, 0.25, 0.5026]], "relaxed_in": "r²SCAN", "before_relaxation": {"source": "a calculated one from the Alexandria database", "space_group": "Cmce", "cell": {"a": 5.328, "b": 17.065, "c": 5.352}, "sites": [["Bi", "8f", 0, 0.1722, 0.4791], ["Os", "4a", 0, 0, 0], ["O", "8e", 0.25, 0.2501, 0.25], ["O", "8e", 0.25, 0.485, 0.25], ["O", "8f", 0, 0.1121, 0.0643]]}}, "notes_on_the_results": {"notes": ["The crystal's structure is within 0.1 Å of space group C2/c.", "The crystal's relaxation began in space group Cmce with 18 atoms in the primitive cell, and didn't keep that symmetry.", "Through its 7 O, each Bi shares faces with 2 Bi, edges with 4 Bi, and corners with 4 Bi and 3 Os. Through its 6 O, each Os shares corners with 6 Bi and 4 Os (Os–O–Os 159 to 171°).", "Another structure of this formula, one built by analogy with a form of Bi₂NbO₆, in space group Pca2_1, is level with the crystal, and has nearly the same volume."]}, "run_times": {"relaxation_and_ground_state": ["The learned potential PET-MAD, first guess at the structure, which DFT may not use (18 atoms): 19 s on 4 vCPUs (Intel Xeon).", "r²SCAN single point, 14 runs: from 12 s (18 atoms, 36 k-points, spin-polarised) to 2.2 min (18 atoms, 768 k-points, spin-polarised) on 4 vCPUs, summing to 14 min.", "r²SCAN single point, 7 runs (spin-polarised): from 37 s (36 atoms, 96 k-points, light settings) to 7.9 min (72 atoms, 192 k-points) on 16 vCPUs (AMD EPYC), summing to 17 min.", "r²SCAN single point, 2 runs (36 atoms, 384 k-points, spin-polarised): 6 to 7 s each on one H100 GPU.", "r²SCAN relaxation (18 atoms, 200 k-points, spin-polarised, 7 steps): 86 s on 4 vCPUs (Intel Xeon 6975P-C).", "r²SCAN relaxation, 4 runs (spin-polarised): from 7 s (18 atoms, 200 k-points, 9 steps) to 14 s (72 atoms, 50 k-points, 9 steps) on one H100 GPU, summing to 37 s.", "r²SCAN relaxation, 4 runs: from 20 s (18 atoms, 200 k-points, 8 steps) to 6.4 min (36 atoms, 384 k-points, spin-polarised, 5 steps) on 16 vCPUs, summing to 9.5 min.", "r²SCAN single point with band energies (72 atoms, 192 k-points, bands at 169 k-points, spin-polarised): 21 s on one H100 GPU.", "r²SCAN single point with density of states (72 atoms, 24 k-points, 192-point k-mesh for the density of states, spin-polarised): 2.8 min on 16 vCPUs (AMD EPYC).", "r²SCAN+SOC single point with density of states (72 atoms, 24 k-points, 192-point k-mesh for the density of states): 14 min on 16 vCPUs (AMD EPYC).", "Together these used 13 vCPU-hours and 71 s of an H100."]}}